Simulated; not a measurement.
{"series": "Ni(CH3NC(CH3)NCH2)*, on the clean faces of conductors", "what_changes": "the face", "about": "These values are gathered from the members' own records, and the series may have further members that aren't given here. A pair of members is compared in the methods that have both. The methods disagree on it if two put it in opposite orders, each by more than any stated margin, and it's otherwise too close to tell if one is within that margin. Signs are counted likewise. A percentage is null where the mean size is within the margin. Agreement between methods doesn't show that they're right.", "quantities": [{"quantity": "the energy of Ni(solid) + 4 CH4(g) + 2 NH3(g) → Ni(CH3NC(CH3)NCH2)* + 7 H2(g), in eV", "methods_and_checks": ["Plane-wave PAW DFT. rev-vdW-DF2 made the structures and vibrations, from starts that learned potentials proposed, and r²SCAN+rVV10, optB88-vdW and RPBE are single points on those structures. optB88-vdW is close kin to rev-vdW-DF2, so their agreement shows little, and RPBE has no dispersion, so it binds large fragments too weakly. A star marks what is adsorbed. Each fragment is alone in its cell on a clean face, where a film that grows is crowded and rough. Energies are electronic, with no zero-point energy unless they say so. Against 9 binding energies of H, O and small molecules on Ru, Rh and Ir, derived from measurements, the mean absolute error was 0.33 eV (29% of the mean size) in rev-vdW-DF2, 0.49 (43%) in r²SCAN+rVV10, 0.33 (29%) in optB88-vdW and 0.29 (25%) in RPBE. In rev-vdW-DF2, all of them were too strong. RPBE's error is mostly that of NH₃ and two alkanes, which it binds too weakly or not at all. In rev-vdW-DF2, 7 differences between them of over 0.2 eV (0.61 on average) were 25% off, and 100% had the right sign. So rev-vdW-DF2 missed our pass mark (0.2 eV and 25%, with differences under 50% off and 85% right in sign). Trends between faces are barely tested. No measured case had a halogen, a precursor or a large ligand, or was on Mo or a compound. In all 26 whole reactions that were checked against tabulated enthalpies (of metal halides, carbonyls and RuO₄), all four methods put the way from the gaseous precursor to the film too far uphill, by a mean 1.6 to 1.9 eV a molecule (47% to 57% of the mean size). Their spread doesn't show this error, and how it's shared among the steps is unknown."], "members": [{"member": "Ni(111)", "rev-vdW-DF2": 4.53, "r²SCAN+rVV10": 5.02, "optB88-vdW": 4.41, "RPBE": 6.43}, {"member": "NiAl(100)", "rev-vdW-DF2": 1.96, "r²SCAN+rVV10": 2.59, "optB88-vdW": 1.72, "RPBE": 3.87}, {"member": "NiAl(110)", "rev-vdW-DF2": 4.63, "r²SCAN+rVV10": 5.28, "optB88-vdW": 4.45, "RPBE": 6.39}, {"member": "NiSi(010)", "rev-vdW-DF2": 1.92, "r²SCAN+rVV10": 2.2, "optB88-vdW": 1.86, "RPBE": 3.86}, {"member": "NiSi(111)", "rev-vdW-DF2": 2.17, "r²SCAN+rVV10": 2.52, "optB88-vdW": 2.03, "RPBE": 3.94}, {"member": "Ni₂Al₃(10-11)", "rev-vdW-DF2": 2.22, "r²SCAN+rVV10": 2.89, "optB88-vdW": 1.97, "RPBE": 4.04}, {"member": "δ-Ni₂Si(100)", "rev-vdW-DF2": 3.41, "r²SCAN+rVV10": 3.9, "optB88-vdW": 3.35, "RPBE": 5.3}], "agreement": {"margin": 0.05, "all methods but RPBE": {"on_each_member's_sign": {"agree": 7, "disagree": 0}, "on_each_pair's_order": {"agree": 17, "disagree": 3, "too_close_to_tell": 1}}, "all methods": {"on_each_member's_sign": {"agree": 7, "disagree": 0}, "on_each_pair's_order": {"agree": 17, "disagree": 3, "too_close_to_tell": 1}}, "r²SCAN+rVV10 against rev-vdW-DF2": {"on_each_member's_sign": {"agree": 7, "disagree": 0}, "on_each_pair's_order": {"agree": 18, "disagree": 1, "too_close_to_tell": 2}, "mean_difference": 0.509, "mean_absolute_difference_as_percent_of_the_mean_size": 17.1, "mean_absolute_difference_in_changes_between_members_as_percent_of_their_mean_size": 13.2}, "optB88-vdW against rev-vdW-DF2": {"on_each_member's_sign": {"agree": 7, "disagree": 0}, "on_each_pair's_order": {"agree": 18, "disagree": 0, "too_close_to_tell": 3}, "mean_difference": -0.15, "mean_absolute_difference_as_percent_of_the_mean_size": 5.0, "mean_absolute_difference_in_changes_between_members_as_percent_of_their_mean_size": 6.8}, "RPBE against rev-vdW-DF2": {"on_each_member's_sign": {"agree": 7, "disagree": 0}, "on_each_pair's_order": {"agree": 18, "disagree": 0, "too_close_to_tell": 3}, "mean_difference": 1.86, "mean_absolute_difference_as_percent_of_the_mean_size": 62.3, "mean_absolute_difference_in_changes_between_members_as_percent_of_their_mean_size": 6.2}}}]}